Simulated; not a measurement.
{"formula": "KNa2PS4", "space_group": "I-42m", "property": "spin–orbit splittings at the band edges", "method": {"name": "r²SCAN with spin–orbit coupling", "program": "dft", "known_error": "In our tests on 11 semiconductors with no atom heavier than tellurium, r²SCAN's split-off energies were typically 5% under the measured ones (in Carrier and Wei, arXiv:cond-mat/0403409), while its gaps are usually too narrow, and its spin splittings have had only one test against measurement (Sakano et al., arXiv:1205.3005)."}, "notes": ["The bands, and so the gap, were made self-consistent with spin–orbit coupling, with no atom moved.", "Coordinates of k are in the reciprocal axes of the conventional cell.", "The remaining notes are on the crystal's structure and ground state.", "The gap in r²SCAN+rVV10 is typically 20 to 30% too narrow, by our tests."], "structure": {"cell": {"a": 6.999, "c": 7.963}, "sites": [["K", "2a", 0, 0, 0], ["Na", "4d", 0, 0.5, 0.25], ["P", "2b", 0, 0, 0.5], ["S", "8i", 0.1722, 0.1722, 0.3565]], "relaxed_in": "r²SCAN+rVV10", "starting_structure": "a calculated one from the Open Quantum Materials Database"}, "values": {"r²SCAN_gap_without_the_coupling_eV": 2.95, "r²SCAN_gap_with_the_coupling_eV": 2.93, "valence_top_at": "zone-boundary point k = (0, 0, 1)", "conduction_bottom_at": "zone-boundary point k = (0, 0, 1)", "valence_spin_splitting_meV": 0, "valence_spin_splitting_coefficient_α_eV_Å": "under 0.05", "conduction_spin_splitting_meV": 0, "conduction_spin_splitting_coefficient_α_eV_Å": "under 0.05"}, "ground_state": {"method": "r²SCAN+rVV10", "program": "dft", "energy_above_hull_meV_per_atom": 14, "magnetic_order": "none"}, "notes_on_the_results": {"notes": ["Without the coupling, the valence edge at the zone-boundary point k = (0, 0, 1) has three levels within 13 meV. With it, the second pair of levels there lies 6.4 meV lower than the first, and the third 48 meV lower. The closest fit to one threefold level has a split-off energy of 43 meV. That doesn't count as a value, since unrelated levels can fit so small an energy by chance.", "Without the coupling, the conduction edge isn't a threefold level that lies clear of the other bands, so it gets no split-off energy.", "Spins at the valence edge: the band's two branches lie within 1 meV of each other. Near the zone-boundary point k = (0, 0, 1) they have no splitting that is linear in k, or one with a coefficient under 0.05 eV Å. The fit gives about 0.010, which is too small to be resolved here.", "Spins at the conduction edge: the band's two branches lie within 1 meV of each other. Near the zone-boundary point k = (0, 0, 1) they have no splitting that is linear in k, or one with a coefficient under 0.05 eV Å."]}, "run_times": {"this_property": ["r²SCAN single point, 2 runs (8 atoms): 7 s (75 k-points) and 11 s (192 k-points) on 4 vCPUs (Intel Xeon).", "r²SCAN single point with band energies, 3 runs (8 atoms, 75 k-points): from 9 s (bands at 12 k-points) to 14 s (bands at 59 k-points) on 4 vCPUs (Intel Xeon), summing to 32 s.", "r²SCAN+SOC single point with band energies (8 atoms, 75 k-points, with a search for the band edges over many further k-points): 14 s on 16 vCPUs (Intel Xeon).", "Together these used 7.1 vCPU-minutes."]}}